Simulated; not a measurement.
{"formula": "Rb2Se2", "space_group": "P-62m", "property": "point defect", "of": {"defect": "As on Se's site", "site": ["Se", "4h", "1/3", "2/3", 0.1969]}, "method": {"name": "DD-RSH-CAM supercell at one k-point, with the atoms held where r²SCAN+rVV10 left them after a search in PBEsol, and corrected for its size", "program": "VASP 6.6.1, with our DFT code for the band gap and the permittivities, and pydefect 0.10.1 for the correction", "known_error": "Four deep acceptors' levels were 0.4 to 1.2 eV deeper than measured."}, "notes": ["Charges from +1 to −1 were calculated, in a supercell of 48 atoms whose images lie 11.1 Å apart. There, at one mean-value k-point, away from Γ, VASP relaxed 13 defect structures with PBEsol, and then, with r²SCAN+rVV10, the best at each charge that the defect held. A relaxation stops, often at its first step in the second functional, once it is predicted to gain under 4 meV more in the first or 8 meV in the second, and that gain is counted. One that runs out of steps may have up to 50 meV left. The size correction (after Kumagai and Oba) uses a static permittivity of 4.7 to 6.8 by axis. Of two sites it is on the one that is lowest at a charge of −1, by 0.02 eV in PBEsol. Its other charges were started only there, and on another site its levels may differ.", "Each charge's spin was chosen at a k-point that splits degenerate levels, and in PBEsol unless another came close there, so a higher one may be the true one. Only the nearest neighbours are listed, so longer bonds may be left out.", "The remaining notes are on the crystal's structure and ground state.", "A real form can lie above another if it is made at high pressure or temperature. DFT can also misrank two forms, as r²SCAN puts rutile above anatase, and hcp Co above bcc.", "The gap in r²SCAN+rVV10 is typically 20 to 30% too narrow, by our tests."], "caution": "Some of these results are doubtful; see the notes after them.", "values": {"host_band_gap_eV": 3.23, "stable_charges": [1, 0, -1], "transition_levels": [{"charges": "+1/0", "above_valence_band_eV": 1.37, "below_conduction_band_eV": 1.85}, {"charges": "0/-1", "above_valence_band_eV": 2.95, "below_conduction_band_eV": 0.28}]}, "structure": {"cell": {"a": 9.272, "c": 6.145}, "sites": [["Rb", "3f", 0.3134, 0, 0], ["Rb", "3g", 0.6479, 0, 0.5], ["Se", "2e", 0, 0, 0.3045], ["Se", "4h", "1/3", "2/3", 0.1969]], "relaxed_in": "r²SCAN+rVV10", "starting_structure": "a calculated one from the Materials Project"}, "ground_state": {"method": "r²SCAN+rVV10", "program": "our DFT code", "energy_above_hull_meV_per_atom": 14, "magnetic_order": "none"}, "notes_on_the_results": {"notes": ["VASP then ran DD-RSH-CAM on three of the defect's structures and on the perfect cell, with the atoms held. Those are the states that were stable in r²SCAN or might become so, and the hybrid hasn't tested any other charge. The valence-band top is the perfect cell's highest level, moved by r²SCAN's step from its k-point to the true top, and the gap of 3.2 eV is DD-RSH-CAM's by our DFT code. DD-RSH-CAM's share of exact exchange falls from 100% at short range to 30% at long range, which is the inverse of the crystal's electronic permittivity, and is half way between at 0.4 Å.", "As the Fermi level rises through the gap, the defect's charge goes from +1 to 0, then −1. (+1/0) lies 1.37 eV above the valence-band top and 1.85 eV below the conduction-band bottom. (0/−1) lies 2.95 eV above the valence-band top and 0.28 eV below the conduction-band bottom.", "Counting from the valence-band top, the study from r²SCAN+rVV10's energies, in HSE06's gap of 1.9 eV, has (+1/0) at 0.54 eV; (0/−1) at 1.81 eV. That puts (+1/0) 1.33 eV and (0/−1) 0.07 eV below HSE06's conduction-band bottom.", "At a charge of −1, it has 1 Se at 2.49 Å, where Se had 1 Se at 2.42 Å. At a charge of 0, with one unpaired electron and 71% of the atoms' spin on one As, it has 1 Se at 2.40 Å, where Se had 1 Se at 2.42 Å. At a charge of +1, with two unpaired electrons and 68% of the atoms' spin on one As, it has 1 Se at 2.31 Å, where Se had 1 Se at 2.42 Å.", "At a charge of +1, DD-RSH-CAM leaves a force of 1.0 eV/Å, net of any in the perfect cell, on an atom, so that state might gain up to some tenths of an eV by relaxing.", "The remaining notes are on the crystal's structure and ground state.", "The crystal lies 14 meV per atom above another structure of this formula, one built by analogy with a form of RbTe, in space group Pbam."]}, "run_times": {"this_property": ["Our DFT code, r²SCAN DFPT permittivity and Born charges with their ground state (12 atoms, 80 k-points, further k-points of its own for the field's response): 41 s on 16 vCPUs (AMD EPYC).", "Our DFT code, RPA@r²SCAN dielectric matrix at one q-point with its ground state (12 atoms, 2 k-points, 1,909 empty bands, 150 eV screening cutoff): 55 s on 16 vCPUs (AMD EPYC).", "Our DFT code, DD-RSH-CAM single point (12 atoms, 45 k-points): 96 s on 16 vCPUs (AMD EPYC).", "Our DFT code, DD-RSH-CAM's screened stand-in single point with band energies (12 atoms, 45 k-points, bands at 1 k-point): 86 s on 16 vCPUs (AMD EPYC).", "Our DFT code, r²SCAN single point, 2 runs (12 atoms): 17 s (36 k-points) and 27 s (96 k-points) on 4 vCPUs (AMD EPYC).", "Our DFT code, r²SCAN single point with band energies (12 atoms, 36 k-points, bands at 44 k-points): 20 s on 16 vCPUs (AMD EPYC).", "Our DFT code, r²SCAN single point with band energies, 2 runs (12 atoms, 36 k-points): 22 s (bands at 6 k-points) and 25 s (bands at 12 k-points) on 4 vCPUs (AMD EPYC).", "Our DFT code, HSE06 single point with band energies (12 atoms, 45 k-points, bands at 1 k-point): 81 s on 16 vCPUs (AMD EPYC).", "Our DFT code, r²SCAN single point with band energies (12 atoms, 80 k-points, bands at 4 k-points): 17 s on 4 vCPUs (AMD EPYC).", "Our DFT code, r²SCAN DFPT Γ-point phonons, permittivity and Born charges with their ground state (12 atoms, 45 k-points, further k-points of its own for the field's response): 79 s on 16 vCPUs (AMD EPYC).", "pydefect, finite-size charge corrections, 14 runs: 2 to 4 s each on 4 vCPUs (AMD EPYC), summing to 35 s.", "Its runs, timed or not, include those on the perfect crystal, and the semilocal search for the defect's structures."]}}